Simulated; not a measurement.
{"film": "amorphous In–Ga–Zn oxide (In:Ga:Zn = 3:1:2)", "defect": "two H in an oxygen vacancy", "series": "Pairs of H in oxygen vacancies in amorphous In–Ga–Zn oxide (In:Ga:Zn = 3:1:2), from site to site", "method": "Plane-wave PAW DFT in our DFT code, at the one k-point (¼, ¼, ¼) and at the film's own fixed lattice. r²SCAN found the structures, with the middle of a smooth cutoff at 330 eV in the searches and then at 540 eV. HSE06, DD-PBE0 and HISS are single points at those structures, at 510 eV. DD-PBE0 has 1/ε∞ = 0.26 of exact exchange, by the film's calculated ε∞, and HISS is a double range-separated hybrid. An even number of electrons was relaxed without spin, and then tested for a lower magnetic state in r²SCAN, but in the hybrids only at saddles with a narrow gap. \"HSE06, relaxed\" is no single point, but has each structure converged again in HSE06. At each charge DFT relaxed starting structures about the site, and for a full shell that stayed there a learned potential proposed more. The lowest form at the site was taken, which needn't be the lowest in the cell. Where hops were searched, it then settled, step by step, into any lower minimum that it reaches with its electrons kept, either over less than 0.2 eV or, if that minimum is no hop away, by a way no higher than its lowest hop. Values are for the settled form unless they say otherwise. At charge 0 only forms with both H on metals were searched, and others may lie lower. At +2, which was searched less widely, the pair is H₂, or one H on metal with a hydroxyl near it. A formation energy has the Fermi level at the conduction edge, counts O from ½O₂ and H from ½H₂ at rest, and has Kumagai and Oba's correction for a charge's images. A level (q/q′) is the Fermi level at which those charges tie. Levels are counted from the same method's conduction edge in the perfect cell, with its atoms at rest, so a negative one is in the gap and a positive one in the band. That edge is at Γ, from a 2×2×2 mesh. Electrons that spread over more than a quarter of the atoms are the band's, and give no value. Atoms' shares and charges, lengths and harmonic wavenumbers are r²SCAN's. A free energy adds the ideal gas and three modes for each atom that comes or goes, and no other change in the film's vibrations or edges. To see whether the glass itself had relaxed, each full shell's form was undone, with any missing O put back in the best of up to 25 holes. A form one hop away wasn't, and may include such a gain. It's the end of one of the lowest few hops, and others may end lower. In, Ga and Zn count as bonded to O within 2.65, 2.35 and 2.5 Å, and to H within 2.45, 2.2 and 2.25. A bond to O is broken or made if it passes that by 0.15 Å on both sides. Coordinates are in Å from the O, the vacant site, the H or the middle of two H.", "film's_making": "The film is modelled by 7 cubic, periodic and stoichiometric cells of 168 atoms, with no surface and no hydrogen of their own. A learned potential cooled each from a melt, at 10 K/ps from 1,900 to 700 K, at no pressure. 1 more of this film's cells was dropped for beginning to crystallise. r²SCAN relaxed the cells to zero pressure, though a cube keeps a shear stress of about 1 GPa, and aged them: it put a vacancy (neutral, and +2) or a proton at each O, or a hydride beside each metal atom, relaxed, undid that and relaxed again, and kept any form that was over 0.04 eV lower with no O–O or metal–metal bond. A wider search can still find lower ones. A sputtered or ALD film isn't made so, and its structure may differ.", "known_errors": "At 34 sites r²SCAN's search was repeated with twice the effort and another seed. Of their 60 forms, 49 kept their energy within 0.05 eV. Seven came out lower, by up to 0.4 eV (about 30% of r²SCAN's gap), and four higher, by up to 0.75. Forms in five compositions were relaxed again in cells eight times as large, in r²SCAN at the lower cutoff and with no new search. Some bare vacancies then gave their electrons to the band, and fell by 0.4 to 1.5 eV (30% of r²SCAN's gap or more), so the small cell can hold forms that a film wouldn't. They were all three neutral ones whose filled level lay within 0.3 eV of the conduction edge, three of 13 from there to 0.7, and seven of nine at +1 within 0.6, but none of 13 deeper forms. With electrons kept at the defect, 39 levels moved by 0.05 eV (root mean square; 4% of that gap), and 81 formation energies by 0.06, but 20 others, in which more than five atoms move over 0.5 Å, by 0.18 (15%). At the same structures, 16 r²SCAN levels differed in VASP by 0.04 eV, and 40 formation energies by 0.07 (root mean squares; 3 and 5% of the gap). From each method's conduction edge, 29 levels lay on average 0.57 eV higher in r²SCAN than in the RPA with G₀W₀'s edge, and 0.40 higher in HSE06 (19 and 14% of G₀W₀'s gap). DD-PBE0's and HISS's differed from the RPA's by 2 and 5% of it (root mean squares), though their gaps are 17% wider.", "lab_check": "We found no measured thermodynamic level or formation energy of this defect in an amorphous film, so those and their trends with composition are unchecked. HSE06's gap of amorphous InGaZnO₄ is 21% under measured ones, and DD-PBE0's and HISS's are 8 to 9% over.", "cell": {"atoms": "In36 Ga12 Zn24 O96", "side_Å": 12.89, "film's_density_g/cm³": 6.19}, "site": "cell 7, site 103 (In4), an O that was chosen at random, apart from its cell's others", "that_O_in_the_perfect_film": {"its_metals_(and_how_many_O_each_has)": "In at 2.10 Å (6 O), In at 2.18 Å (6 O), In at 2.21 Å (6 O), In at 2.27 Å (6 O)", "Bader_charge_e": -1.28, "electron's_potential_energy_over_the_mean_at_O_eV": 0.14, "atoms_within_3.5_Å_xyz": "O 0.00 0.00 0.00; In -0.49 1.26 -1.61; In 1.27 0.65 1.65; In 1.50 -1.43 -0.75; In -1.80 -1.37 -0.24; O 0.77 -0.51 -2.53; O 1.72 -1.57 1.39; O -0.55 0.24 2.85; O -0.36 -2.82 -0.75; O -1.81 2.30 -0.25; O -1.95 -0.43 -2.21; O 2.51 1.60 0.14; O -1.50 -2.22 1.75; O -3.27 -0.07 0.68; O 0.55 2.70 2.08"}, "cell's_gap_eV": {"r²SCAN": 1.17, "HSE06": 2.23, "DD-PBE0": 3.02, "HISS": 3.18, "HSE06, relaxed": 2.19}, "calculated_static_permittivity_in_the_correction": 13.9, "charges": [{"charge": "+2", "starting_structures": "31", "hydrogen_is": "one H on metal and a hydroxyl", "hydrogen": [{"nearest_O_Å": 2.637, "its_metals": "In at 1.96 Å (5 O), In at 2.25 Å (5 O), In at 2.37 Å (5 O)", "other_H_Å": 3.908, "Bader_charge_e": -0.51}, {"nearest_O_Å": 0.967, "next_O_Å": 2.69, "between_those_O_Å": 3.63, "nearest_O's_metals": "Zn at 2.07 Å (4 O), Zn at 2.07 Å (4 O), In at 2.26 Å (6 O)", "other_H_Å": 3.908, "Bader_charge_e": 0.56}], "from_the_chosen_site_Å": 2.03, "film's_change": {"furthest_move": "Zn by 0.87 Å", "move_over_0.5_Å": "2 Zn, 1 O and 1 In", "bonds_broken": "2 In–O and 3 Zn–O", "bonds_made": "1 In–O and 3 Zn–O"}, "atoms_within_3.5_Å_xyz": "In -1.62 0.16 -0.25; O -0.33 -1.46 -1.12; H -1.12 -0.88 1.33; H 1.12 0.88 -1.33; O 1.41 0.39 1.50; O -0.68 2.05 0.29; Zn 1.15 2.14 0.75; In 0.46 -2.47 0.54; O 1.62 0.57 -2.10; O -1.45 1.03 -2.13; Zn 0.40 -0.92 -2.86; In 0.19 -0.35 3.09; O 2.62 -1.86 0.68; O -2.99 1.23 1.03; Ga 3.13 -0.17 1.39", "H's_wavenumbers_cm⁻¹": [3718, 1175, 792, 787, 651, 641], "formation_energy_eV": {"r²SCAN": 2.24, "HSE06": 2.26, "DD-PBE0": 2.94, "HISS": 3.13, "HSE06, relaxed": 2.37}, "of_which_the_images'_correction_in_r²SCAN_eV": 0.35, "to_add_for_a_free_energy_eV": {"for its O, against 0.2 bar of O₂": {"100 °C": -0.39}, "for its H, against 0.05 bar of H₂": {"100 °C": 0.71}, "note": "Those two gases can't be in equilibrium together. In H₂, water sets a far lower potential for O, which wasn't calculated."}}, {"charge": "+1", "starting_structures": "2, of which 1 trapped their charge elsewhere in the film and 1 gave electrons to the conduction band", "no_form": "r²SCAN found none here, and the hybrids weren't tried."}, {"charge": "0", "starting_structures": "39", "hydrogen_is": "two H on metals", "hydrogen": [{"nearest_O_Å": 2.62, "its_metals": "In at 2.09 Å (5 O), In at 2.14 Å (5 O), In at 2.28 Å (5 O)", "other_H_Å": 3.046, "Bader_charge_e": -0.51}, {"nearest_O_Å": 2.506, "its_metals": "In at 1.79 Å (4 O), In at 2.10 Å (5 O)", "other_H_Å": 3.046, "Bader_charge_e": -0.43}], "from_the_chosen_site_Å": 1.5, "film's_change": {"furthest_move": "O by 1.57 Å", "move_over_0.5_Å": "3 O", "bonds_broken": "1 In–O", "bonds_made": "2 Zn–O"}, "atoms_within_3.5_Å_xyz": "H 0.93 -0.14 -1.20; H -0.93 0.14 1.20; In 2.21 0.30 0.46; O -1.11 1.71 -1.42; O 1.21 2.24 0.68; O -0.79 -2.50 0.44; O 1.34 -0.04 2.42; Zn 0.45 -1.92 1.97; Ga -0.39 2.82 -0.12; In -1.42 -1.90 -1.58; In -0.09 1.50 2.57; In 0.17 0.84 -2.88; In -2.52 -0.60 1.53; O -2.87 -0.55 -0.74; O 2.28 -1.98 0.09; O -1.40 2.60 1.41; Ga -2.88 1.22 -1.36", "H's_wavenumbers_cm⁻¹": [1591, 957, 822, 804, 714, 674], "formation_energy_eV": {"r²SCAN": 4.27, "HSE06": 3.97, "DD-PBE0": 3.97, "HISS": 4.13, "HSE06, relaxed": 3.99}, "to_add_for_a_free_energy_eV": {"for its O, against 0.2 bar of O₂": {"100 °C": -0.39}, "for its H, against 0.05 bar of H₂": {"100 °C": 0.57}, "note": "Those two gases can't be in equilibrium together. In H₂, water sets a far lower potential for O, which wasn't calculated."}}], "level_(+2/0)_from_the_conduction_edge_eV": {"r²SCAN": 1.01, "HSE06": 0.86, "DD-PBE0": 0.52, "HISS": 0.5, "HSE06, relaxed": 0.81}, "stable_charge_at_the_conduction_edge,_before_any_hop": {"r²SCAN": "+2", "HSE06": "+2", "DD-PBE0": "+2", "HISS": "+2", "HSE06, relaxed": "+2"}, "those_methods_agree_on_it": true, "formation_energy_of_this_site's_vacancy_with_no_H,_before_any_settling_elsewhere,_by_charge_eV": {"+2": {"r²SCAN": 3.16, "HSE06": 3.27, "DD-PBE0": 3.98, "HISS": 4.38, "HSE06, relaxed": 3.32}, "0": {"r²SCAN": 3.99, "HSE06": 3.64, "DD-PBE0": 3.68, "HISS": 4.09, "HSE06, relaxed": 3.64}}, "energy_of_filling_it_from_H₂,_for_each_H,_with_electrons_at_the_conduction_edge_eV": {"from charge 0 to 0": {"r²SCAN": 0.14, "HSE06": 0.17, "DD-PBE0": 0.14, "HISS": 0.02, "HSE06, relaxed": 0.17}, "from charge +2 to 0": {"r²SCAN": 0.55, "HSE06": 0.35, "DD-PBE0": 0.0, "HISS": -0.12, "HSE06, relaxed": 0.34}}, "note_on_the_runs": "A run of rough relaxations has up to four, with the time of all and the steps of the longest.", "run_times": ["rough r²SCAN relaxations of a search, in our DFT code, 30 runs (168 to 169 atoms): 58 to 719 s each on 8 vCPUs (AMD EPYC, Intel Xeon).", "relaxations with a learned potential, and not DFT, 2 runs (169 atoms): 4 s each on one shared H100.", "r²SCAN relaxation and single point, in our DFT code, 2 runs (169 atoms): 223 to 303 s each on 8 vCPUs (AMD EPYC).", "single points in HSE06, DD-PBE0, HISS, with the search for lower states, in our DFT code, 3 runs (168 to 169 atoms): 38 to 66 s each on one H200.", "HSE06 relaxation and single point, in our DFT code, 3 runs (168 to 169 atoms): 21 to 31 s each on one H200.", "r²SCAN force constants by finite differences, in our DFT code, 3 runs (168 to 169 atoms): 209 to 630 s each on 8 vCPUs (AMD EPYC).", "the molecule O₂ in each method, in our DFT code (2 atoms): 46 s on one H200.", "the molecule H₂ in each method, in our DFT code (2 atoms): 46 s on one H200.", "r²SCAN relaxation and single point, in our DFT code (168 atoms): 12 s on one H200.", "single points in r²SCAN, HSE06, DD-PBE0, HISS, with the search for lower states, in our DFT code (168 atoms): 132 s on one H200.", "single points in HSE06, with the search for lower states, in our DFT code (168 atoms): 43 s on one H200."]}